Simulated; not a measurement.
{"formula": "KH3F4", "space_group": "R-3c", "property": "dielectric response", "method": {"name": "r²SCAN perturbation theory, at 0 K", "program": "dft"}, "notes": ["Any group that turns in the real crystal, and would add to the static permittivity, is held here in one orientation.", "The indices and the reflectance, at normal incidence, hold well below the gap and above the vibrations, and the polarisability is by Clausius and Mossotti's relation. A single permittivity is a mean over directions, and the single index and the reflectance follow from the mean electronic permittivity. The principal indices are listed lowest first, and the birefringence is their spread.", "Tensors have x along a and y in the plane of a and b, and a Born tensor is that of the atom at its site's listed position, with a row for each direction of the field. An element's sites are numbered in the structure's order.", "The listed frequencies are harmonic, at Γ and transverse, with each degenerate set given once. Stability away from Γ wasn't calculated.", "The remaining notes are on the crystal's structure and ground state.", "The gap of a halide in r²SCAN is typically 25 to 35% too narrow, by our tests."], "caution": "Some of these results are doubtful; see the notes after them.", "structure": {"cell": {"a": 7.437, "c": 11.509}, "sites": [["K", "6b", 0, 0, 0], ["H", "18e", 0.1909, 0, 0.25], ["F", "6a", 0, 0, 0.25], ["F", "18e", 0.3226, 0, 0.25]], "relaxed_in": "r²SCAN", "starting_structure": "a measured one from the Crystallography Open Database"}, "values": {"static_permittivity": 5.31, "electronic_permittivity": 1.78, "ionic_permittivity": 3.53, "refractive_index": 1.33, "principal_refractive_indices": [1.303, 1.349, 1.349], "birefringence": 0.047, "reflectance_below_the_gap": 0.02, "electronic_polarisability_Å3_per_formula_unit": 4.52, "static_permittivity_tensor": [[4.55, 0, 0], [0, 4.55, 0], [0, 0, 6.83]], "electronic_permittivity_tensor": [[1.82, 0, 0], [0, 1.82, 0], [0, 0, 1.7]], "born_charges_e": [{"site": "K", "mean": 1.16, "tensor": [[1.17, 0.04, 0], [-0.04, 1.17, 0], [0, 0, 1.14]]}, {"site": "H", "mean": 0.79, "tensor": [[1.6, 0, 0], [0, 0.38, 0], [0, -0.01, 0.4]]}, {"site": "F1", "mean": -1.14, "tensor": [[-1.37, 0, 0], [0, -1.37, 0], [0, 0, -0.68]]}, {"site": "F2", "mean": -0.8, "tensor": [[-1.21, 0, 0], [0, -0.64, -0.03], [0, -0.03, -0.55]]}], "infrared_active_frequencies_cm-1": [65, 67, 95, 109, 147, 163, 189, 391, 838, 922, 974, 1018, 2813], "permittivity_that_each_adds": [0.35, 1.38, 0.03, 0.04, 0.66, 0.19, 0.28, 0.22, 0.01, 0.04, 0.09, 0.07, 0.17], "other_optical_frequencies_cm-1": [90, 92, 106, 116, 121, 155, 170, 317, 317, 405, 889, 974, 982, 1019, 2820, 3136, 3188], "highest_polar_longitudinal_frequency_cm-1": 3011}, "ground_state": {"method": "r²SCAN", "program": "dft", "energy_above_hull_meV_per_atom": 0, "magnetic_order": "none"}, "notes_on_the_results": {"notes": ["Of the 3.53 that the ions add to the mean permittivity, 1.38 comes from the vibration at 67 cm⁻¹ (kinetic energy 70% F and 29% K), 0.66 from that at 147 cm⁻¹ (72% K and 28% F) and 0.35 from that at 65 cm⁻¹ (96% F). The polar vibrations' mean frequency, weighted by what each adds and taken over inverse squares, is 89 cm⁻¹.", "The lowest optical vibration's kinetic energy is 96% F, and the highest one's 95% H.", "A proton lies in a short hydrogen bond, which harmonic vibrations describe poorly.", "The structure's symmetry forbids piezoelectricity."], "on_the_method": {"known_error": "In our tests against measurements, in r²SCAN, electronic permittivities of main-group and closed-shell compounds were typically 4% too high (65 crystals), and static ones under 20 were 4% off (85, mostly measured at room temperature), but no tested crystal was molecular or hydrogen-bonded."}}, "run_times": {"this_property": ["r²SCAN DFPT Γ-point phonons, permittivity and Born charges with their ground state (16 atoms, 50 k-points, further k-points of its own for the field's response): 17 s on 16 vCPUs (AMD EPYC)."]}}